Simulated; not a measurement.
{"formula": "Hf3Zn11", "space_group": "Immm", "property": "electric field gradients and quadrupole couplings", "method": {"name": "r²SCAN", "program": "dft", "known_error": "In our tests on 74 crystals, 83 quadrupole couplings of various elements lay typically 10% from the measured ones, and within 25% four times in five, though small ones can be far off."}, "notes": ["The gradients are for atoms at rest. Vzz is the tensor's principal value of largest size. A coupling is the size of eQVzz/h, for the isotope's tabulated quadrupole moment Q (Stone, IAEA, INDC(NDS)-0833, 2021). A site's number counts its element's sites in the structure's order.", "Spin–orbit coupling is left out, which can move the gradients at and beside Hf. In our tests it moved some heavy elements' by next to nothing, and Bi's in Bi₂Se₃ by over half."], "caution": "Some of these results are doubtful; see the notes after them.", "structure": {"cell": {"a": 4.064, "b": 9.088, "c": 11.744}, "sites": [["Hf", "2a", 0, 0, 0], ["Hf", "4i", 0, 0, 0.2915], ["Zn", "2d", 0.5, 0, 0.5], ["Zn", "4h", 0, 0.177, 0.5], ["Zn", "8l", 0, 0.2813, 0.143], ["Zn", "8l", 0, 0.368, 0.3491]], "relaxed_in": "r²SCAN", "starting_structure": "a calculated one from the Alexandria database"}, "values": {"sites": {"Hf1": {"Vzz_1e21_V_per_m2": -20.8, "asymmetry": 0.36, "isotope": "177Hf", "quadrupole_coupling_size_MHz": 1693, "highest_NQR_line_MHz": 358}, "Hf2": {"Vzz_1e21_V_per_m2": 6.49, "asymmetry": 0.73, "isotope": "177Hf", "quadrupole_coupling_size_MHz": 529, "highest_NQR_line_MHz": 107}, "Zn1": {"Vzz_1e21_V_per_m2": -0.8, "asymmetry": 0.31, "Vzz_axis": "along c", "isotope": "67Zn", "quadrupole_coupling_size_MHz": 2.35, "highest_NQR_line_MHz": 0.694}, "Zn2": {"Vzz_1e21_V_per_m2": -4.47, "asymmetry": 0.01, "Vzz_axis": "along c", "isotope": "67Zn", "quadrupole_coupling_size_MHz": 13.2, "highest_NQR_line_MHz": 3.96}, "Zn3": {"Vzz_1e21_V_per_m2": 4.16, "asymmetry": 0.87, "Vzz_axis": "at 80° to its shortest bond (to Zn)", "isotope": "67Zn", "quadrupole_coupling_size_MHz": 12.3, "highest_NQR_line_MHz": 3.31}, "Zn4": {"Vzz_1e21_V_per_m2": -2.35, "asymmetry": 0.84, "Vzz_axis": "along a", "isotope": "67Zn", "quadrupole_coupling_size_MHz": 6.92, "highest_NQR_line_MHz": 1.88}}}, "ground_state": {"method": "r²SCAN", "program": "dft", "energy_above_hull_meV_per_atom": 14, "magnetic_order": "none"}, "notes_on_the_results": {"notes": ["At Hf1 and Hf2, a coarser mesh of k-points may change the gradient by up to a quarter, or by 0.04 × 10²¹ V/m² where it is small.", "Where the asymmetry is near 1, Vzz's sign and axis say little."]}, "run_times": {"this_property": ["r²SCAN single point with electric field gradients, 2 runs (14 atoms): 15 s (432 k-points) and 31 s (864 k-points) on 16 vCPUs (AMD EPYC)."]}}